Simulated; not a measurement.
{"formula": "MnP4O12", "space_group": "P2_1", "property": "band gap and magnetic moments under pressure", "method": {"name": "r²SCAN+U (U = 1.7 eV on Mn), from cells of slightly less and more volume with the shape and atoms relaxed, at 0 K", "program": "dft", "known_error": "In our tests of r²SCAN on nine mostly stiff crystals without moments, the gap's dE/d ln V was on average 1.0 eV from the measured one and its dE/dP 7 meV per GPa, though a soft crystal's error per GPa can be many times that, and those tests say nothing of a magnet's slopes."}, "notes": ["The remaining notes are on the crystal's structure and ground state.", "In our tests on oxides, the gap in r²SCAN with a U missed measured ones by 0.5 eV on average, and was about as often too wide as too narrow.", "r²SCAN+U can choose the wrong magnetic order, or give one to a crystal that really has none."], "caution": "Some of these results are doubtful; see the notes after them.", "values": {"gap_slope_with_pressure_meV_per_GPa": 97.0, "gap_slope_with_log_volume_eV": -2.56, "least_direct_gap_slope_with_log_volume_eV": null, "log_moment_slope_with_log_volume": 0.09, "hydrostatic_bulk_modulus_GPa": 26.4}, "structure": {"cell": {"a": 5.018, "b": 13.242, "c": 7.259, "beta": 101.63}, "sites": [["Mn", "2a", 0.009, -0.0001, 0.0139], ["P", "2a", 0.2758, 0.5943, 0.3624], ["P", "2a", 0.3854, 0.9449, 0.4103], ["P", "2a", 0.4686, 0.3633, 0.9303], ["P", "2a", 0.4816, 0.136, 0.949], ["O", "2a", 0.1228, 0.5086, 0.2431], ["O", "2a", 0.1336, 0.9829, 0.273], ["O", "2a", 0.1365, 0.688, 0.3862], ["O", "2a", 0.1968, 0.3781, 0.9835], ["O", "2a", 0.2139, 0.1212, 1.0091], ["O", "2a", 0.2827, 0.5785, 0.9344], ["O", "2a", 0.3037, 0.9272, 0.9624], ["O", "2a", 0.3531, 0.8945, 0.5813], ["O", "2a", 0.4192, 0.5429, 0.5536], ["O", "2a", 0.4423, 0.7511, 0.0211], ["O", "2a", 0.4464, 0.3756, 0.7135], ["O", "2a", 0.4586, 0.1149, 0.7354]], "relaxed_in": "r²SCAN+U (U = 1.7 eV on Mn)", "starting_structure": "a calculated one from the Alexandria database"}, "ground_state": {"method": "r²SCAN+U", "program": "dft", "energy_above_hull_meV_per_atom": 41, "band_gap_eV": 1.5, "magnetic_order": "ferromagnetic", "kind_of_order_is_decided_in_this_method": false}, "notes_on_the_results": {"notes": ["With 2% less and more volume (steps of 0.02 in ln V), and the shape and atoms relaxed, in the same magnetic order, the pressure changes by +0.56 and −0.49 GPa, which is a bulk modulus of 26.4 GPa. Each 1% of volume changes a by 0.10%, b by 0.19% and c by 0.76%, and the angles too.", "The r²SCAN+U gap changes by +47 meV when squeezed and by −55 meV when stretched, so dE/d ln V is −2.56 eV and dE/dP is 97.0 meV per GPa.", "The least direct gap changes by +50 meV when squeezed and by −60 meV when stretched. Those make no single slope. The squeezed side alone gives a dE/d ln V of −2.48 eV and the stretched side −2.98, and neither counts as a result.", "The integral of the spin density's size, which is 0.20 μB per atom, changes by −0.18% when squeezed and by +0.17% when stretched, so d ln m/d ln V is 0.09. The net moment doesn't change.", "The remaining notes are on the crystal's structure and ground state.", "Another structure of this formula, one from the Materials Project in space group Pbcn, lies 9 meV per atom below the crystal.", "The magnetic order is undecided, since the lowest states are too close to rank with confidence."]}, "run_times": {"this_property": ["r²SCAN+U relaxation in a fixed cell, 9 runs (34 atoms, 80 k-points, spin-polarised): from 71 s (4 steps) to 3.4 min (7 steps) on 16 vCPUs (AMD EPYC), summing to 21 min.", "r²SCAN+U single point with band energies, 3 runs (34 atoms, 80 k-points, spin-polarised): from 55 s to 65 s (both of those: bands at 32 k-points) on 16 vCPUs (AMD EPYC), summing to 3.0 min.", "Together these used 6.5 vCPU-hours."]}}